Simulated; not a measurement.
{"formula": "BaZrV2O8", "space_group": "P-3m1", "property": "band gap under pressure", "method": {"name": "r²SCAN, from cells of slightly less and more volume with the shape and atoms relaxed, at 0 K", "program": "dft", "known_error": "In our tests of r²SCAN on nine mostly stiff crystals without moments, the gap's dE/d ln V was on average 1.0 eV from the measured one and its dE/dP 7 meV per GPa, though a soft crystal's error per GPa can be many times that."}, "notes": ["The remaining notes are on the crystal's structure and ground state.", "In our tests on thirteen oxides of pentavalent V, the gap in r²SCAN was from 13% narrower than the measured one to 30% wider, and more often wider."], "caution": "Some of these results are doubtful; see the notes after them.", "structure": {"cell": {"a": 5.627, "c": 7.311}, "sites": [["Ba", "1a", 0, 0, 0], ["Zr", "1b", 0, 0, 0.5], ["V", "2d", "1/3", "2/3", 0.2462], ["O", "2d", "1/3", "2/3", 0.0217], ["O", "6i", 0.1648, 0.8352, 0.3196]], "relaxed_in": "r²SCAN", "starting_structure": "a calculated one, made by putting other elements into a structure from the Materials Project or the Crystallography Open Database and relaxing it with the learned potential PET-OMat"}, "values": {"gap_slope_with_pressure_meV_per_GPa": 12.9, "gap_slope_with_log_volume_eV": -0.88, "least_direct_gap_slope_with_log_volume_eV": -0.88, "hydrostatic_bulk_modulus_GPa": 68.5}, "ground_state": {"method": "r²SCAN", "program": "dft", "energy_above_hull_meV_per_atom": 0, "band_gap_eV": 3.44, "magnetic_order": "none"}, "notes_on_the_results": {"notes": ["With 2% less and more volume (steps of 0.02 in ln V), and the shape and atoms relaxed, the pressure changes by +1.45 and −1.29 GPa, which is a bulk modulus of 68.5 GPa. Each 1% of volume changes a by 0.24% and c by 0.51%.", "The r²SCAN gap changes by +17 meV when squeezed and by −18 meV when stretched, so dE/d ln V is −0.88 eV and dE/dP is 12.9 meV per GPa.", "The gap stays direct, so the least direct gap has nearly the same slope.", "A slope of under 1 eV in the volume is within the method's error, so even its sign is unsure."]}, "run_times": {"this_property": ["r²SCAN relaxation in a fixed cell, 5 runs (12 atoms, 240 k-points): from 6 s (1 step) to 15 s (5 steps) on 16 vCPUs (AMD EPYC), summing to 51 s.", "r²SCAN single point with band energies, 3 runs (12 atoms, bands at 35 k-points): from 11 s to 12 s (both of those: 4×4×4 k-mesh) on 4 vCPUs (AMD EPYC), summing to 34 s.", "Together these used 16 vCPU-minutes."]}}